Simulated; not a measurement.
{"formula": "Pd8Ga", "space_group": "I4/mmm", "property": "plasma frequency and Fermi velocity", "method": {"name": "r²SCAN", "program": "The DFT code and BoltzTraP2 26.3.1", "known_error": "In our tests on 28 metals, its plasma frequencies missed the measured ones by 13% in the median and were mostly too high, most of all in the magnets Fe and FeSn, at 1.7 and 2.6 times the measured."}, "notes": ["BoltzTraP2 interpolated the bands from 159 irreducible k-points. The sums over the Fermi surface are at 300 K, without spin–orbit coupling. The plasma frequency is Drude's, unscreened. All electrons are taken to have one mean free path λ, which isn't calculated. Correlations that make electrons heavier are left out."], "caution": "The crystal's structure or ground state is in some doubt; see the notes after the results.", "structure": {"cell": {"a": 9.546, "c": 2.942}, "sites": [["Pd", "8h", 0.3423, 0.3423, 0], ["Pd", "8i", 0.3343, 0, 0], ["Ga", "2a", 0, 0, 0]], "relaxed_in": "r²SCAN", "starting_structure": "a calculated one from the Alexandria database"}, "values": {"plasma_frequency_eV": 5.33, "rms_fermi_velocity_1e5_m_per_s": 4.57, "resistivity_times_mean_free_path_1e-16_ohm_m2": 8.59, "lowest_plasma_frequency_eV": 5.15, "highest_plasma_frequency_eV": 5.67, "resistivity_times_mean_free_path_along_best_axis_1e-16_ohm_m2": 7.23, "resistivity_times_mean_free_path_along_worst_axis_1e-16_ohm_m2": 9.48}, "ground_state": {"method": "r²SCAN", "program": "dft", "energy_above_hull_meV_per_atom": 45, "magnetic_order": "none"}, "notes_on_the_results": {"notes": ["The plasma frequency is 5.15 eV in the ab plane and 5.67 along c, with a root mean square of 5.33. On their own k-mesh, these sums have 0.77 states per eV and atom at the Fermi level.", "The resistivity times λ is 9.48 × 10⁻¹⁶ Ω m² in the ab plane and 7.23 along c, with a harmonic mean of 8.59.", "The remaining notes are on the crystal's structure and ground state.", "Started from a learned potential's guess instead, DFT relaxes the crystal into another form, with space group I4/mmm and 14.77 Å³ per atom, which is 33 meV per atom lower.", "Another structure of this formula, one from OQMD in space group I4/mmm too, with much the same sites, lies 33 meV per atom below the crystal."]}, "run_times": {"this_property": ["r²SCAN single point with band energies (9 atoms, 375 k-points, bands at 78 k-points): 34 s on 4 vCPUs (Intel Xeon).", "r²SCAN single point with band energies, 2 runs (9 atoms, 375 k-points): 6 s (bands at 159 k-points) and 31 s (bands at 320 k-points) on 16 vCPUs.", "BoltzTraP2, band interpolation and Boltzmann transport, 2 runs (9 atoms, 11 bands): 13 s (159 irreducible k-points) and 15 s (78 irreducible k-points) on 4 vCPUs (Intel Xeon).", "Together these used 14 vCPU-minutes."]}}